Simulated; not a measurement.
{"formula": "Bi2S3", "space_group": "Pnma", "property": "how the gap and the moments change with volume and pressure", "method": {"name": "a calculation under pressure, starting from the crystal as relaxed in revPBE", "program": "our DFT code", "run_in": "revPBE", "as_run": ["Our DFT code calculated the response to pressure, in revPBE."], "in_general": "The crystal is held at 2% less and more volume, or 1% if its gap is narrow, with its shape and atoms relaxed, in the ground state's own method and magnetic order. The gap is that method's own, and not a hybrid's. No slope counts where the two sides differ widely, as when another band edge or spin state takes over. Our DFT code or VASP gives each cell's forces, stress, moments and levels. Our DFT code relaxes the atoms, and our own scripts do so for VASP, whose stress they correct for its cutoff. They also choose the cells and take differences."}, "notes": ["These calculations were built for searches that have targets. A number that is said to meet or count for no target, or not to be judged, is one that we don't rely on."], "caution": "Some of these results are doubtful; see the notes after them.", "values": {"gap's_slope_with_the_logarithm_of_the_volume_in_eV": 0.23, "gap's_slope_with_pressure_in_meV_per_GPa": null, "least_direct_gap's_slope_with_the_logarithm_of_the_volume_in_eV": 0.33, "growth_of_the_moments_for_1%_more_volume_in_%": null, "bulk_modulus_under_hydrostatic_pressure_in_GPa": null}, "structure": {"cell": {"a": 16.099, "b": 4.062, "c": 10.866}, "sites": [["Bi", "4c", 0.0336, 0.25, 0.1567], ["Bi", "4c", 0.3892, 0.25, 0.9634], ["S", "4c", 0.0328, 0.25, 0.6415], ["S", "4c", 0.1678, 0.25, 0.3175], ["S", "4c", 0.3974, 0.25, 0.5311]], "relaxed_in": "revPBE", "starting_structure": "a measured one from the Crystallography Open Database"}, "notes_on_the_results": {"notes": ["Our DFT code calculated the response to pressure, in revPBE.", "Under pressure: with 2% less and more volume (steps of 0.02 in ln V), and the shape and atoms relaxed, the pressure changes by +0.02 and −0.02 GPa, which is a bulk modulus of 1.1 GPa. Each 1% of volume changes a by 1.15%, b by 0.02% and c by −0.17%. Since layers, chains and molecules are too easily squeezed without dispersion forces, that modulus can't be trusted, and nor can a slope per GPa, so neither counts for a target.", "The revPBE gap changes by −4 meV when squeezed and by +5 meV when stretched, so dE/d ln V is 0.23 eV and dE/dP is −218.5 meV per GPa.", "The least direct gap changes by −7 meV when squeezed and by +6 meV when stretched, so its dE/d ln V is 0.33 eV and its dE/dP is −313.5 meV per GPa."], "on_the_method": {"caveats": ["Its layers, chains or molecules are all but unbound in this functional, so its volume probably depends on where the relaxation stopped."]}}, "run_times": {"this_calculation": ["Our DFT code, revPBE relaxation in a fixed cell, 6 runs (20 atoms, 60 k-points): from 43 s to 1.8 min (both of those: 7 steps) on 16 vCPUs (Intel Xeon), summing to 7.5 min.", "Our DFT code, revPBE single point with band energies, 3 runs (20 atoms, 16 k-points, bands at 53 k-points): 19 to 57 s each on 16 vCPUs (Intel Xeon), summing to 1.8 min.", "Together these used 2.5 vCPU-hours."]}}